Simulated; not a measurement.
{"formula": "KTlSiSeS2", "space_group": "C2/m", "property": "relaxed structure and formation energy", "method": {"name": "r²SCAN+rVV10", "program": "our DFT code"}, "notes": ["A learned potential took the relaxation's first steps, and DFT finished it. No distortion of lower symmetry was looked for, except any that an order of spins or orbitals brings, so the crystal may be unstable against one.", "The values with spin–orbit coupling rest on a further run, with no atom moved. All the others leave it out. In our tests on six compounds, our DFT code and VASP differed by 0.01 eV per atom on average in the coupling's effect on the formation energy.", "The hull is built from a list of measured and predicted phases of these elements, in the same method. Most of those were relaxed by a learned potential and then loosely by DFT, which in a few left the potential's cell as it was.", "Without spin–orbit coupling, which lowers free atoms of Tl, Pb, Bi and Po, the cohesive energy is too high.", "A label such as S1 counts that element's sites, in the structure's order.", "Our list of phases has no other structure of this formula, so none was compared.", "The gap in r²SCAN+rVV10 is typically 20 to 30% too narrow, by our tests."], "values": {"formation_energy_eV_per_atom": -0.956, "energy_above_hull_meV_per_atom": 9, "cohesive_energy_eV_per_atom": 3.78, "band_gap_eV": 2.27, "gap_is_direct": false, "least_direct_gap_eV": 2.59, "density_g_per_cm3": 4.18, "volume_Å3_per_atom": 27.44, "magnetic_order": "none", "formation_energy_with_spin_orbit_eV_per_atom": -0.932, "band_gap_with_spin_orbit_eV": 2.2, "least_direct_gap_with_spin_orbit_eV": 2.42, "dimensions_of_bonding": 3, "is_polar": false, "nearest_neighbours_Å": {"Si–S": 2.09, "Si–Se": 2.23, "Tl–S": 2.99, "K–S": 3.23}, "neighbours": {"K": "5 S (1 at 3.23, 2 at 3.37 and 2 at 3.52 Å) and 2 Se at 3.35 and 3.38 Å [2 more S at 4.14 Å]", "Tl": "2 S at 2.99 and 3.30 Å and 3 Se (1 at 3.18 and 2 at 3.34 Å) [2 more S at 3.59 Å]", "Si": "3 S (1 at 2.09 and 2 at 2.18 Å) and 1 Se at 2.23 Å [SiS₃Se tetrahedron, angles 96 to 116°]", "Se": "1 Si at 2.23 Å, 3 Tl (1 at 3.18 and 2 at 3.34 Å) and 2 K at 3.35 and 3.38 Å", "S1": "2 Si at 2.18 Å (84° apart) and 2 K at 3.52 Å", "S2": "1 Si at 2.09 Å, 2 Tl at 2.99 and 3.30 Å and 3 K (1 at 3.23 and 2 at 3.37 Å)"}, "shortest_distances_of_other_pairs_Å": {"Si–Si": 2.93, "Tl–Si": 3.63, "Tl–Tl": 3.96, "K–Tl": 3.98}, "lowest_mixture_of_other_formulas": [{"formula": "K2Si2S5", "space_group": "C2/c", "share_of_atoms": 0.375, "formation_energy_eV_per_atom": -1.167, "structure_is_from": "OQMD"}, {"formula": "Tl4SiSe4", "space_group": "C2/c", "share_of_atoms": 0.375, "formation_energy_eV_per_atom": -0.532, "structure_is_from": "the Materials Project"}, {"formula": "K2SiS3", "space_group": "C2/m", "share_of_atoms": 0.25, "formation_energy_eV_per_atom": -1.309, "structure_is_by_analogy": true}], "energy_above_that_mixture_meV_per_atom": 9}, "structure": {"cell": {"a": 12.746, "b": 6.669, "c": 9.316, "beta": 123.71}, "sites": [["K", "4i", 0.2135, 0, 0.8329], ["Tl", "4i", 0.4012, 0, 0.6057], ["Si", "4i", 0.1119, 0, 0.177], ["Se", "4i", 0.1022, 0, 0.4087], ["S", "4g", 0, 0.2431, 0], ["S", "4i", 0.2931, 0, 0.2275]], "relaxed_in": "r²SCAN+rVV10", "before_relaxation": {"source": "a calculated one from the Open Quantum Materials Database", "space_group": "C2/m", "cell": {"a": 13.247, "b": 6.762, "c": 9.552, "beta": 124.33}, "sites": [["K", "4i", 0.1995, 0, 0.8274], ["Tl", "4i", 0.3971, 0, 0.5973], ["Si", "4i", 0.1118, 0, 0.1725], ["Se", "4i", 0.1088, 0, 0.4065], ["S", "4g", 0, 0.2406, 0], ["S", "4i", 0.2873, 0, 0.2217]]}}, "notes_on_the_results": {"notes": ["Through its 3 Se and 2 S, Tl shares edges with 3 Tl and 1 Si, and corners with 2 Tl (Tl–Se–Tl 176°) and 3 Si. Through its 1 Se and 3 S, Si shares edges with 1 Tl and 1 Si, and corners with 3 Tl. That count leaves out K.", "The formation energy is relative to bcc K, hcp Tl, diamond Si, trigonal Se and orthorhombic S₈.", "No moments survive from a start with parallel spins.", "The band gap is indirect, from a point near k = (0.51, 0.47, −0.15) to the zone-boundary point k = (0, 0, 0.5). The least direct gap lies at the zone-boundary point k = (0.5, 0.5, 0). Here k is in the reciprocal axes of the conventional cell."], "on_the_method": {"known_error": "On compounds with a large volume per atom in our tests, it missed measured formation enthalpies by 0.06 eV per atom and volumes by 1.7% on average. Its competing phases and elements may have used any of our builds. Put on one zero, their energies agreed within 0.13 meV per atom in nine of ten, but about one magnetic run in fifty ended in another state."}}, "run_times": {"relaxation_and_ground_state": ["The learned potential PET-MAD, first guess at the structure, which DFT may not use (12 atoms): 11 s on 4 vCPUs (AMD EPYC).", "Our DFT code, r²SCAN+rVV10 single point, 2 runs (12 atoms): 11 s (24 k-points) and 27 s (36 k-points, spin-polarised) on 4 vCPUs (Intel Xeon).", "Our DFT code, r²SCAN+rVV10 relaxation, 2 runs (12 atoms): 11 s (120 k-points, 2 steps) and 15 s (36 k-points, 8 steps) on 16 vCPUs (Intel Xeon).", "Our DFT code, r²SCAN+rVV10 single point with band energies (12 atoms, 36 k-points, bands at 77 k-points): 6 s on 16 vCPUs (Intel Xeon).", "Our DFT code, r²SCAN+rVV10 single point with band energies, 2 runs (12 atoms, 36 k-points): 14 s (bands at 15 k-points) and 21 s (bands at 23 k-points) on 4 vCPUs (Intel Xeon).", "Our DFT code, r²SCAN+rVV10+SOC single point with band energies (12 atoms, 24 k-points, bands at 14 k-points): 23 s on 16 vCPUs (Intel Xeon).", "Together these used 20 vCPU-minutes."]}}